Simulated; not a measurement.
{"formula": "VPt2", "space_group": "Immm", "property": "relaxed structure and ground state", "method": {"name": "PBEsol", "program": "dft", "in_general": "The crystal is relaxed with density functional theory in a plane-wave PAW code, using PBEsol, a GGA functional, with spin. DFT starts from a learned potential's guess (PET-MAD or PET-OMat) where that lies near the starting structure, and from the starting structure too where the guess goes far. A few collinear magnetic orders are tried wherever a moment survives, and the relaxation keeps the starting symmetry unless such an order lowers it. All this is at 0 K, for perfectly ordered crystals, without zero-point energy, spin–orbit coupling, a Hubbard U or long-range dispersion forces."}, "structure": {"cell": {"a": 2.707, "b": 3.784, "c": 8.301}, "sites": [["V", "2a", 0, 0, 0], ["Pt", "4i", 0, 0, 0.3392]], "relaxed_in": "PBEsol", "starting_structure": "a measured one from the Crystallography Open Database", "before_relaxation": {"space_group": "Immm", "cell": {"a": 2.73, "b": 3.8, "c": 8.323}, "sites": [["V", "2a", 0, 0, 0], ["Pt", "4i", 0, 0, 0.341]]}}, "values": {"volume_Å3_per_atom": 14.17, "density_g_per_cm3": 17.23, "formation_energy_eV_per_atom": -0.574, "band_gap_eV": 0.0, "magnetic_order": "none"}, "measured": ["Measured at an unlisted temperature: a = 2.730 Å, b = 3.800 Å and c = 8.323 Å (Giessen and Grant, Journal of the Less-Common Metals 8, 114, 1965; COD 1538092). The relaxed volume is 1.5% smaller. In the measured cell, the relaxed fractional coordinates put every atom within 0.02 Å of its measured place."], "notes_on_the_results": {"notes": ["Relaxed VPt₂: space group Immm, 3 atoms in the primitive cell, 14.17 Å³ per atom, 17.23 g/cm³", "Neighbours: V has 10 Pt (8 at 2.68 and 2 at 2.82 Å) and 2 V at 2.71 Å [cuboctahedron]. Pt has 7 Pt (1 at 2.67, 2 at 2.71 and 4 at 2.76 Å) and 5 V (4 at 2.68 and 1 at 2.82 Å) [cuboctahedron].", "Formation energy: −0.574 eV per atom, from bcc V (space group Im-3m) and fcc Pt (space group Fm-3m).", "Magnetism: no moments. No lower state came from starting with parallel or opposed spins.", "Band gap (PBEsol): none, so it is a metal. The density of states at the Fermi level, averaged over about 0.1 eV, is 0.68 per eV per atom."]}, "run_times": {"this_calculation": ["PBEsol single point, 11 runs: from 4 s (3 atoms, 960 k-points, light settings) to 14 s (6 atoms, 480 k-points, spin-polarised, light settings) on 4 vCPUs (Intel Xeon), summing to 97 s.", "PBEsol relaxation (3 atoms, 960 k-points, 6 steps): 12 s on 4 vCPUs (Intel Xeon).", "PBEsol relaxation (3 atoms, 4,608 k-points, 6 steps): 10 s on 16 vCPUs (AMD EPYC).", "PBEsol single point with band energies (3 atoms, 1,125 k-points, bands at 711 k-points): 14 s on 4 vCPUs (Intel Xeon).", "Together these used 11 vCPU-minutes."]}}